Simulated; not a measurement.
{"formula": "AgAuGa2O4", "space_group": "P-6m2", "property": "band gap under pressure", "method": {"name": "r²SCAN, from cells of slightly less and more volume with the shape and atoms relaxed, at 0 K", "program": "dft", "known_error": "In our tests of r²SCAN on nine mostly stiff crystals without moments, the gap's dE/d ln V was on average 1.0 eV from the measured one and its dE/dP 7 meV per GPa, though a soft crystal's error per GPa can be many times that."}, "notes": ["The remaining notes are on the crystal's structure and ground state.", "r²SCAN puts Cu's and Ag's filled d levels too high, so such a compound's gap is typically 0.8 to 1.5 eV too narrow, and can close."], "caution": "Some of these results are doubtful; see the notes after them.", "values": {"gap_slope_with_pressure_meV_per_GPa": 14.1, "gap_slope_with_log_volume_eV": -2.32, "least_direct_gap_slope_with_log_volume_eV": -4.7, "hydrostatic_bulk_modulus_GPa": 164}, "structure": {"cell": {"a": 2.993, "c": 12.372}, "sites": [["Ag", "1a", 0, 0, 0], ["Au", "1d", "1/3", "2/3", 0.5], ["Ga", "2i", "2/3", "1/3", 0.2507], ["O", "2g", 0, 0, 0.1699], ["O", "2h", "1/3", "2/3", 0.3308]], "relaxed_in": "r²SCAN", "starting_structure": "a calculated one from the Open Quantum Materials Database"}, "ground_state": {"method": "r²SCAN", "program": "dft", "energy_above_hull_meV_per_atom": 4, "band_gap_eV": 0.08, "band_gap_with_spin_orbit_eV": 0.0, "magnetic_order": "none"}, "notes_on_the_results": {"notes": ["With 1% less and more volume (steps of 0.01 in ln V), and the shape and atoms relaxed, the pressure changes by +1.68 and −1.61 GPa, which is a bulk modulus of 164 GPa. Each 1% of volume changes a by 0.40% and c by 0.19%.", "The r²SCAN gap changes by +24 meV when squeezed and by −23 meV when stretched, so dE/d ln V is −2.32 eV and dE/dP is 14.1 meV per GPa.", "The least direct gap changes by +48 meV when squeezed and by −47 meV when stretched, so its dE/d ln V is −4.70 eV and its dE/dP is 28.6 meV per GPa.", "Spin–orbit coupling closes the gap in r²SCAN, so these values, which leave it out, may be far off."]}, "run_times": {"this_property": ["r²SCAN relaxation in a fixed cell, 5 runs (8 atoms, 1,156 k-points): from 8 s (1 step) to 16 s (3 steps) on 16 vCPUs (AMD EPYC), summing to 57 s.", "r²SCAN single point with band energies, 3 runs (8 atoms): from 16 s (363 k-points, bands at 126 k-points) to 22 s (676 k-points, bands at 217 k-points) on 4 vCPUs (AMD EPYC), summing to 60 s.", "Together these used 19 vCPU-minutes."]}}